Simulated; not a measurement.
{"formula": "La2MgAu4Si3", "space_group": "P-4m2", "property": "Mössbauer parameters", "of": {"nucleus": "197Au"}, "method": {"name": "r²SCAN", "program": "dft", "known_error": "Those of linear gold(I) were 11 to 38% too small, and those of square-planar gold(III) up to 1.9 mm/s off, most of all where the measured one is near zero."}, "notes": ["Spin–orbit coupling is left out, which can move the gradients at and beside Au. In our tests it moved some heavy elements' by next to nothing, and Bi's in Bi₂Se₃ by over half.", "The line was fitted to shifts from −1.47 to +2.45 mm/s, so one outside that range may be further off."], "values": {"sites": {"Au1": {"isomer_shift_mm_per_s": null, "quadrupole_splitting_mm_per_s": -1.86, "Vzz_1e21_V_per_m2": -17.6, "asymmetry": 0, "Vzz_axis": "along c"}, "Au2": {"isomer_shift_mm_per_s": null, "quadrupole_splitting_mm_per_s": -1.41, "Vzz_1e21_V_per_m2": -13.3, "asymmetry": 0, "Vzz_axis": "along c"}, "Au3": {"isomer_shift_mm_per_s": null, "quadrupole_splitting_mm_per_s": 1.37, "Vzz_1e21_V_per_m2": 12.9, "asymmetry": 0.09, "Vzz_axis": "at right angles to c"}}}, "structure": {"cell": {"a": 4.358, "c": 10.67}, "sites": [["La", "2g", 0, 0.5, 0.2627], ["Mg", "1a", 0, 0, 0], ["Au", "1c", 0.5, 0.5, 0.5], ["Au", "1d", 0, 0, 0.5], ["Au", "2g", 0, 0.5, 0.862], ["Si", "1b", 0.5, 0.5, 0], ["Si", "2g", 0, 0.5, 0.6319]], "relaxed_in": "r²SCAN", "starting_structure": "a calculated one from the Alexandria database"}, "ground_state": {"method": "r²SCAN", "program": "dft", "energy_above_hull_meV_per_atom": 38, "magnetic_order": "none"}, "notes_on_the_results": {"notes": ["The parameters are for atoms at rest. Velocities are for the γ ray of 77.3 keV. The splitting has the sign of eQVzz, for the ground level's tabulated quadrupole moment Q of +547 mb (Stone, IAEA, INDC(NDS)-0833, 2021). A site's number counts its element's sites in the structure's order.", "At Au1 the isomer shift comes out as +2.65 mm/s.", "At Au2 the isomer shift comes out as +2.63 mm/s.", "At Au3 the isomer shift comes out as +4.70 mm/s.", "By Löwdin's projections in the DFT code, Au1's d orbitals hold 9.56 electrons, and dxy + dx²−y² − (dxz + dyz)/2 − dz² is +0.05, with z along the axis of Vzz; Au2's d orbitals hold 9.56 electrons, and dxy + dx²−y² − (dxz + dyz)/2 − dz² is +0.03, with z along the axis of Vzz; Au3's d orbitals hold 9.58 electrons, and dxy + dx²−y² − (dxz + dyz)/2 − dz² is −0.05, with z along the axis of Vzz. These counts move charge from anions to cations, so they compare only between sites with like neighbours, and to about 0.03 electron. A positive imbalance makes Vzz more positive, but uneven p orbitals, which aren't counted, often outweigh it.", "The isomer shift is against a source in Pt, from the density at the nucleus by a straight line that is fitted to the measured shifts of 12 sites. It misses those by nearly a fifth of their range, so the shift isn't given as a value."]}, "run_times": {"this_property": ["r²SCAN single point with electric field gradients (10 atoms, 1,960 k-points): 3.4 min on 4 vCPUs (Intel Xeon).", "r²SCAN single point with electric field gradients on a coarser k-mesh as a check (10 atoms, 968 k-points): 54 s on 4 vCPUs (Intel Xeon).", "r²SCAN single point (10 atoms, 432 k-points): 67 s on 4 vCPUs (Intel Xeon).", "Together these used 21 vCPU-minutes."]}}